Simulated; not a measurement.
{"formula": "Ba4TiP4", "space_group": "P-43n", "property": "band gap", "method": {"name": "HSE06, without phonons or spin–orbit coupling, but for the values that name the coupling", "program": "dft", "known_error": "In our tests on 150 semiconductors to which it gave 1 to 4 eV, HSE06 missed the measured gap by 0.3 eV on average, and was up to about 1 eV too narrow in ionic ones."}, "structure": {"cell": {"a": 13.169}, "sites": [["Ba", "8e", 0.1493, 0.1493, 0.1493], ["Ba", "24i", 0.0911, 0.3508, 0.8634], ["Ti", "2a", 0, 0, 0], ["Ti", "6c", 0.25, 0.5, 0], ["P", "8e", 0.3952, 0.3952, 0.3952], ["P", "24i", 0.1039, 0.3501, 0.6109]], "relaxed_in": "r²SCAN+rVV10", "starting_structure": "a measured one from the Crystallography Open Database"}, "values": {"band_gap_eV": 1.68, "gap_type": "direct", "valence_top_at": "Γ", "conduction_bottom_at": "Γ", "least_direct_gap_eV": 1.68, "band_gap_with_spin_orbit_eV": 1.66}, "ground_state": {"method": "r²SCAN+rVV10", "program": "dft", "energy_above_hull_meV_per_atom": 0, "band_gap_eV": 1.28, "magnetic_order": "none"}, "notes_on_the_results": {"notes": ["The gap with spin–orbit coupling is HSE06's, less the 0.02 eV that the coupling takes from the gap in r²SCAN on this structure."]}, "run_times": {"this_property": ["HSE06 single point (72 atoms, 4 k-points): 66 s on 32 vCPUs (AMD EPYC).", "r²SCAN single point (72 atoms, 4 k-points): 39 s on 4 vCPUs (AMD EPYC).", "r²SCAN single point (72 atoms, 3×3×3 k-mesh): 52 s on 16 vCPUs (AMD EPYC).", "r²SCAN single point with band energies, 3 runs (72 atoms, 4 k-points): from 33 s (bands at 2 k-points) to 43 s (bands at 6 k-points) on 16 vCPUs (AMD EPYC), summing to 1.9 min.", "r²SCAN+SOC single point with band energies (72 atoms, 4 k-points, with a search for the band edges over many further k-points): 17 min on 16 vCPUs (AMD EPYC).", "Together these used 6.0 vCPU-hours.", "Of these, the runs added for a study of the band edges with spin–orbit coupling (methods run: r²SCAN, r²SCAN+SOC) used 5.4 vCPU-hours.", "A calculation may also rest on runs that weren't added for it."]}}